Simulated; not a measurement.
{"formula": "Mn2Al3Si3O11(OH)3", "space_group": "P2_1/m", "property": "the elastic constants, and the bulk, shear and Young's moduli, in a hybrid", "method": {"name": "small strains in a hybrid, starting from the crystal as relaxed in r²SCANh", "program": "dft", "run_in": "r²SCANh", "as_run": ["The DFT code strained the relaxed crystal in r²SCANh. Its stresses aren't corrected for its coarse k-mesh, since we make no such correction for a magnetic insulator."], "in_general": "The crystal is strained slightly along each independent direction, in the hybrid that relaxed it and its own magnetic order. Each cell's atoms are relaxed on a coarse k-mesh, and r²SCAN's change of stress on a fine one corrects for that, except in a magnetic or correlated insulator, or where a strain nearly closes r²SCAN's gap. The moduli are Hill's means at 0 K. The DFT code relaxes the crystal and each strained cell's atoms, and gives the stresses. Our own scripts combine them and fit the constants.", "caveats": ["This is ideal sursassite. The mineral also holds some Ca, Mg and Fe."]}, "notes": ["The DFT code strained the relaxed crystal in r²SCANh. Its stresses aren't corrected for its coarse k-mesh, since we make no such correction for a magnetic insulator."], "structure": {"cell": {"a": 8.624, "b": 5.734, "c": 9.662, "beta": 109.16}, "sites": [["Mn", "2e", 0.2468, 0.25, 0.3276], ["Mn", "2e", 0.3352, 0.25, 0.6879], ["Al", "2a", 0, 0, 0], ["Al", "2b", 0.5, 0, 0], ["Al", "2c", 0, 0, 0.5], ["H", "2e", 0.0544, 0.25, 0.7317], ["H", "2e", 0.2077, 0.25, 0.9683], ["H", "2e", 0.4475, 0.25, 0.176], ["Si", "2e", 0.6566, 0.25, 0.4886], ["Si", "2e", 0.7068, 0.25, 0.806], ["Si", "2e", 0.8071, 0.25, 0.1942], ["O", "2e", 0.0597, 0.25, 0.6309], ["O", "2e", 0.0881, 0.25, 0.9241], ["O", "2e", 0.4126, 0.25, 0.0673], ["O", "2e", 0.4939, 0.25, 0.3512], ["O", "2e", 0.5717, 0.25, 0.893], ["O", "2e", 0.5909, 0.25, 0.6323], ["O", "2e", 0.9124, 0.25, 0.0822], ["O", "2e", 0.9496, 0.25, 0.3602], ["O", "4f", 0.1851, 0.5162, 0.1682], ["O", "4f", 0.2282, 0.5136, 0.4999], ["O", "4f", 0.3088, 0.5221, 0.8323]], "relaxed_in": "r²SCANh", "starting_structure": "a measured one from the Crystallography Open Database"}, "values": {"bulk_modulus_in_GPa": 147, "shear_modulus_in_GPa": 86, "Young's_modulus_in_GPa": 215}, "notes_on_the_results": {"notes": ["Elastic constants in GPa (atoms relaxed under strains of about 1%, x along a and y in the plane of a and b): C₁₁ = 235, C₁₂ = 95.8, C₁₃ = 87.8, C₂₂ = 306, C₂₃ = 69.8, C₃₃ = 289, C₄₄ = 68.5, C₅₅ = 86.0, C₆₆ = 95.1, C₁₅ = 23.7, C₂₅ = 16.9, C₃₅ = −2.9, C₄₆ = 16.8.", "A polycrystal, by Hill's mean: bulk modulus 147 GPa, shear modulus 85.7 GPa, Young's modulus 215 GPa, Poisson's ratio 0.26."]}, "run_times": {"this_calculation": ["r²SCANh relaxation in a fixed cell for the elastic constants, 9 runs (50 atoms, 12 k-points, spin-polarised): from 16 min (5 steps) to 82 min (7 steps) on 16 vCPUs, summing to 6.0 h."]}}